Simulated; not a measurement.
{"formula": "SrVO3", "space_group": "P2_1/m", "property": "a calculation that gave no result", "of": {"calculation": "magnetocrystalline anisotropy", "settings": {"functional": "r2SCAN", "self-consistent": false}}, "method": {"name": "magnetocrystalline anisotropy, for the crystal as relaxed in r²SCAN+U (U = 1 eV on V)", "program": "dft"}, "notes": ["The remaining notes are on the crystal's structure and ground state.", "r²SCAN+U can choose the wrong magnetic order, or give one to a crystal that really has none.", "A U can give moments to a compound with one d electron that really has none, as it does the metal SrVO₃, and VO₂, whose ions really pair."], "caution": "The crystal's structure or ground state is in some doubt; see the notes after the results.", "structure": {"cell": {"a": 5.842, "b": 4.006, "c": 6.907, "beta": 110.38}, "sites": [["Sr", "2e", 0.0145, 0.25, 0.2623], ["V", "2e", 0.4976, 0.25, 0.8392], ["O", "2e", 0.2082, 0.25, 0.6437], ["O", "2e", 0.5169, 0.25, 0.1178], ["O", "2e", 0.7943, 0.25, 0.8355]], "relaxed_in": "r²SCAN+U (U = 1 eV on V)", "starting_structure": "a calculated one from the Open Quantum Materials Database"}, "ground_state": {"method": "r²SCAN+U", "program": "dft", "energy_above_hull_meV_per_atom": 24, "magnetic_order": "ferromagnetic", "kind_of_order_is_decided_in_this_method": false}, "notes_on_the_results": {"notes": ["The anisotropy is not settled, since second variation couldn't be solved, and self-consistent runs alone aren't made for an order of so low a symmetry. The finest k-mesh has 96 points, with a smearing of 0.05 eV.", "The remaining notes are on the crystal's structure and ground state.", "The crystal lies 24 meV per atom above another structure of this formula, one built by analogy with a form of CaVO₃, in space group Cmmm.", "Another structure of this formula, a measured one (COD 1512117) in space group Pm-3m, lies 12 meV per atom below the crystal.", "The magnetic order is undecided, since the lowest states are too close to rank with confidence.", "The gap depends on the order: in r²SCAN+U and on the same k-points, another state, with opposed spins and no net moment, has a gap that is 0.08 eV wider."]}, "run_times": {"this_calculation": ["r²SCAN single point with force-theorem magnetic anisotropy, stopped by an error (10 atoms, 72 k-points, spin-polarised): 18 s on 16 vCPUs (AMD EPYC).", "r²SCAN single point, 2 runs (10 atoms, spin-polarised): 18 s (72 k-points) and 26 s (96 k-points) on 4 vCPUs (AMD EPYC).", "pymatgen, Ewald sums of magnetic dipoles: 1 s on 4 vCPUs (Intel Xeon).", "Together these used 7.8 vCPU-minutes."]}}